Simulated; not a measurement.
{"formula": "ZnSnF4", "space_group": "C2/c", "property": "elastic stiffness", "method": {"name": "r²SCAN, from the stresses under small strains with the atoms relaxed, at 0 K", "program": "dft", "known_error": "In our tests of r²SCAN on semiconductors and insulators without moments, the bulk modulus was typically 6% from the measured one (167 crystals), and the shear modulus 4%, mostly too high (57)."}, "notes": ["The values leave out spin–orbit coupling.", "The remaining notes are on the crystal's structure and ground state.", "The gap of a halide in r²SCAN is typically 25 to 35% too narrow, by our tests."], "caution": "Some of these results are doubtful; see the notes after them.", "values": {"bulk_modulus_GPa": null, "shear_modulus_GPa": null, "young_modulus_GPa": null, "poisson_ratio": null, "elastically_stable": null, "elastic_constants_GPa": null, "density_g_per_cm3": 4.2}, "structure": {"cell": {"a": 7.709, "b": 11.622, "c": 5.564, "beta": 124.48}, "sites": [["Zn", "4e", 0, 0.0474, 0.25], ["Sn", "4e", 0, 0.3399, 0.25], ["F", "8f", 0.1766, 0.0557, 0.6868], ["F", "8f", 0.1743, 0.1914, 0.2585]], "relaxed_in": "r²SCAN", "starting_structure": "a calculated one from the Alexandria database"}, "ground_state": {"method": "r²SCAN", "program": "dft", "energy_above_hull_meV_per_atom": 112, "magnetic_order": "none"}, "notes_on_the_results": {"notes": ["A strain of about 1% moves atoms by up to 0.51 Å, and that cell ends about 5 meV per atom below the relaxed crystal. So the crystal is unstable, or only a small barrier keeps it from a lower structure, and there are no reliable elastic constants. Atoms of the site F2, counting that element's sites in the structure's order, move furthest, one of them roughly along [2−12], under the strain ε₅ = −1.5%, ε₆ = +1.5% (x along a and y in the plane of a and b).", "A linear fit to the stresses all the same gives, in GPa, C₁₁ = 48.3, C₁₂ = 24.1, C₁₃ = 24.3, C₂₂ = 35.2, C₂₃ = 12.1, C₃₃ = 27.0, C₄₄ = −23.9, C₅₅ = 16.3, C₆₆ = −95.6, C₁₅ = 8.1, C₂₅ = 0.4, C₃₅ = 0.3, C₄₆ = −66.2 (atoms relaxed under strains of about 1%, x along a and y in the plane of a and b). By those the crystal would be mechanically unstable, but such a fit can't show that it is. These numbers may be far off, and don't count as results.", "That fit includes the lower structure's stress, so its numbers aren't this crystal's.", "The remaining notes are on the crystal's structure and ground state.", "Another structure of this formula, one from Alexandria in space group P-1, lies 93 meV per atom below the crystal."]}, "run_times": {"this_property": ["r²SCAN relaxation in a fixed cell for the elastic constants, 8 runs (12 atoms, 90 k-points): from 12 s (5 steps) to 37 s (9 steps) on 16 vCPUs, summing to 2.7 min."]}}